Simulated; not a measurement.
{"subject": "Segregation of Bi to the coincidence interface of Cu(111) with two sheets of graphene", "series": ["Guests at the coincidence interface of Cu(111) with two sheets of graphene, in which the guest changes", "Bi at the interfaces of Cu (fcc), in which the other material or the faces that meet changes"], "method": "Plane-wave PAW r²SCAN+rVV10, at a cutoff of 450 eV, with no spin–orbit coupling, zero-point energy or entropy. The periodic cell has 136 sites and one guest for every 0.66 nm² of the interface, 8.7 Å from its images. Its size is fixed, and its second interface, whose atoms are held, is 15.5 Å away across the Cu. The learned potential PET-MAD proposed forms at the interface from 19 starts. r²SCAN+rVV10 relaxed 4 of those forms, mostly the likeliest to be lowest. The perfect crystal, in a cell of 108 sites, was searched likewise. The starts had the guest both on sites and in holes, and an atom that it replaces goes to the perfect crystal. A guest beside a vacancy wasn't tried, and a large one may lie lower there. Nor was it tried on the sites of the C or inside that, where it may lie lower. Relaxations ran to 0.015 eV/Å, looser than the program's default, on 6 k-points with a Gaussian smearing of 0.25 eV. Each energy is a single point on 36 k-points, at a smearing of 0.15 eV, with a search for lower electronic states, extrapolated to no smearing. In those the program solves a few k-points and interpolates to the rest, which isn't its default, and the search's trials take a coarser mesh. The other cells' meshes are about as dense. The other methods are such single points on r²SCAN+rVV10's lowest structures, scaled to their own volume of Cu: rev-vdW-DF2 (390 eV, lengths × 1.0138) and RPBE+D4 (390 eV, lengths × 0.998). Neighbours are an element's atoms up to 1.25 times as far as its nearest. A segregation energy is a form's energy less that of the guest's lowest form in the perfect crystal, so a negative one means that the interface binds it. Whether the guest would dissolve or precipitate isn't tested.", "known_errors": "In our tests on 6 cases at interfaces, twice the area moved the lowest segregation energy by 0.04 eV on average (8% of the mean size, and at most 0.11 eV), and the change in the work of separation by 0.07 eV on average (8% of the mean size, and at most 0.18 eV). Harder searches on other potentials found a form over 0.05 eV lower, in the bulk or at the interface, in none of 20 random cases, and on the faces in 4 of 20. None of those tests had a compound wire or SiO2. ", "lab_check": "Too few measurements could be compared to pass or fail our segregation energies at interfaces. Against the only one, a loosely measured enthalpy at Al's interface with Al₂O₃, r²SCAN bound the guest too weakly, by 57% of the measured size.", "clean_interface": {"method": "r²SCAN+rVV10", "surface_cells_of_wire_and_partner": [12, 13], "angle_between_their_shortest_lattice_vectors_deg": 16.1, "wire_strain_percent": 0, "partner_principal_strains_percent": [-1.5, -1.5], "wire_thickness_A": 15.5, "partner_thickness_A": 6.6, "wire_atoms_in_a_full_layer": 12, "wire_atoms_added_at_the_interface": 0, "wires_outer_layers": [{"atoms": 12, "spacing_from_the_partners_first_layer_A": 3.26}], "pairs_across_the_interface": {"Cu-C": {"shortest_A": 3.28}}, "work_of_separation_J_m2": 0.49, "work_of_parting_one_layer_within_the_wire_J_m2": 3.25, "found_by": "learned potentials' searches over translations and the number of the wire's atoms, with the lowest forms relaxed in r²SCAN+rVV10. The orientation and termination were chosen, and the interface was kept sharp."}, "in_the_perfect_crystal": [{"form": "in place of Cu", "r²SCAN+rVV10": {"site_without_the_guest": {"neighbours": "12 Cu at a mean 2.52 Å", "Voronoi_volume_A3": 11.3}, "guest_to_neighbours_A": {"Cu": [2.65, 2.65, 2.65, 2.65, 2.65, 2.65, 2.65, 2.65, 2.65, 2.65, 2.65, 2.65]}, "guest_Voronoi_volume_A3": 13.2, "largest_move_of_the_host_A": 0.13, "guest_Bader_charge_e": 0.15, "guest_Hirshfeld_moment_muB": 0.0}, "rev-vdW-DF2": {"guest_Hirshfeld_moment_muB": 0.0}, "RPBE+D4": {"guest_Hirshfeld_moment_muB": 0.0}}], "at_the_interface": [{"form": "in place of Cu, 1.6 Å from the plane", "such_places_per_nm2": 4.56, "r²SCAN+rVV10": {"site_without_the_guest": {"neighbours": "9 Cu at a mean 2.51 Å and 8 C at a mean 3.69 Å", "Voronoi_volume_A3": 14.2}, "guest_off_that_site_A": 0.49, "guest_to_neighbours_A": {"Cu": [2.66, 2.66, 2.66, 2.66, 2.66, 2.67, 2.94, 2.95, 2.95], "C": [3.08, 3.1, 3.36, 3.4, 3.57, 3.61, 3.64, 3.66]}, "guest_Voronoi_volume_A3": 17.2, "largest_move_of_the_host_A": 0.23, "guest_Bader_charge_e": 0.15, "guest_Hirshfeld_moment_muB": 0.0, "segregation_energy_eV": -2.2}, "rev-vdW-DF2": {"guest_Hirshfeld_moment_muB": 0.0}, "RPBE+D4": {"guest_Hirshfeld_moment_muB": 0.0}}, {"form": "in place of Cu, 1.6 Å from the plane", "such_places_per_nm2": 4.56, "r²SCAN+rVV10": {"site_without_the_guest": {"neighbours": "9 Cu at a mean 2.51 Å and 8 C at a mean 3.72 Å", "Voronoi_volume_A3": 14.2}, "guest_off_that_site_A": 0.49, "guest_to_neighbours_A": {"Cu": [2.66, 2.66, 2.66, 2.66, 2.66, 2.67, 2.95, 2.95, 2.95], "C": [3.02, 3.17, 3.29, 3.41, 3.57, 3.68, 3.68]}, "guest_Voronoi_volume_A3": 17.2, "largest_move_of_the_host_A": 0.23, "guest_Bader_charge_e": 0.15, "guest_Hirshfeld_moment_muB": 0.0, "segregation_energy_eV": -2.2}}, {"form": "in place of Cu, 1.6 Å from the plane", "such_places_per_nm2": 4.56, "r²SCAN+rVV10": {"site_without_the_guest": {"neighbours": "9 Cu at a mean 2.51 Å and 8 C at a mean 3.72 Å", "Voronoi_volume_A3": 14.2}, "guest_off_that_site_A": 0.49, "guest_to_neighbours_A": {"Cu": [2.66, 2.66, 2.66, 2.66, 2.66, 2.66, 2.95, 2.95, 2.95], "C": [3.03, 3.14, 3.32, 3.45, 3.52, 3.65, 3.67, 3.77]}, "guest_Voronoi_volume_A3": 17.2, "largest_move_of_the_host_A": 0.24, "guest_Bader_charge_e": 0.15, "guest_Hirshfeld_moment_muB": 0.0, "segregation_energy_eV": -2.2}}, {"form": "in place of Cu, 1.6 Å from the plane", "such_places_per_nm2": 4.56, "r²SCAN+rVV10": {"site_without_the_guest": {"neighbours": "9 Cu at a mean 2.51 Å and 8 C at a mean 3.70 Å", "Voronoi_volume_A3": 14.2}, "guest_off_that_site_A": 0.49, "guest_to_neighbours_A": {"Cu": [2.66, 2.66, 2.66, 2.66, 2.67, 2.67, 2.95, 2.95, 2.95], "C": [3.18, 3.18, 3.29, 3.3, 3.4, 3.41, 3.82, 3.82]}, "guest_Voronoi_volume_A3": 17.1, "largest_move_of_the_host_A": 0.21, "guest_Bader_charge_e": 0.15, "guest_Hirshfeld_moment_muB": 0.0, "segregation_energy_eV": -2.2}}], "lowest_form": {"segregation_energy_eV": {"r²SCAN+rVV10": -2.2, "rev-vdW-DF2": -1.93, "RPBE+D4": -2.19}, "agreement": "The methods agree on the sign. In r²SCAN+rVV10, rev-vdW-DF2 and RPBE+D4 the interface binds the guest. They span 0.27 eV, or 12% of the largest."}, "cohesion": {"method": "The cell is parted between its two materials by 13 Å of vacuum, with a dipole correction, and relaxed. The change in the work of separation is the guest's energy on the faces less that in its lowest form at the interface (Rice and Wang's measure), so a positive one strengthens it and a negative one embrittles it. This is ideal brittle parting, with no plasticity, and it matters only as far as the guest gathers there. r²SCAN+rVV10 relaxed 4 of the potential's forms on the faces. The two materials stay joined at the cell's second interface.", "lab_check": "This sort missed its lab check, of the sign of a guest's effect on adhesion. With the guest in the lowest form that counted on either face, r²SCAN (in some cases r²SCAN+rVV10) had the right sign in 12 of 13 cases where it lowers a measured adhesion, and in 6 of 11 where it raises one (3 of 11 before we found values on oxides' faces unsound, and stopped counting them). With the guest kept on the wire's face those were 9 of 13 and 9 of 11. Most of the measurements are loose, and a bare face can be far more reactive than a real one.", "with_the_guest_on_the_face_of_the_wire": {"form": "in place of Cu, 1.0 Å beyond the outermost plane of the face of Cu", "r²SCAN+rVV10": {"site_without_the_guest": {"neighbours": "9 Cu at a mean 2.51 Å"}, "guest_off_that_site_A": 1.03, "guest_to_neighbours_A": {"Cu": [2.74, 2.74, 2.74, 2.74, 2.74, 2.74, 3.34, 3.35, 3.35]}, "largest_move_of_the_host_A": 0.07, "guest_Bader_charge_e": 0.09, "guest_Hirshfeld_moment_muB": 0.0, "change_in_work_function_eV": -0.34, "segregation_energy_eV": -2.81}, "rev-vdW-DF2": {"guest_Hirshfeld_moment_muB": 0.0}, "RPBE+D4": {"guest_Hirshfeld_moment_muB": 0.0}, "change_in_work_of_separation_eV_per_guest": {"r²SCAN+rVV10": -0.61, "rev-vdW-DF2": -0.49, "RPBE+D4": -0.53}, "at_this_coverage": {"r²SCAN+rVV10": {"J_m2": -0.15, "percent_of_the_clean_work": -30.3}}, "agreement": "The methods agree on the sign. In r²SCAN+rVV10, rev-vdW-DF2 and RPBE+D4 it lowers the work of separation of the interface. They span 0.12 eV, or 20% of the largest."}, "with_the_guest_on_the_face_of_the_other_material": {"form": "added, 3.7 Å beyond the outermost plane of the face of C", "r²SCAN+rVV10": {"guest_to_neighbours_A": {"C": [3.87, 3.87, 3.89, 3.9, 3.92, 3.93, 4.52, 4.53, 4.57, 4.59, 4.63, 4.63]}, "largest_move_of_the_host_A": 0.1, "guest_Bader_charge_e": 0.03, "guest_Hirshfeld_moment_muB": 2.85, "change_in_work_function_eV": 0.16, "segregation_energy_eV": 0.5}, "rev-vdW-DF2": {"guest_Hirshfeld_moment_muB": 2.84}, "RPBE+D4": {"guest_Hirshfeld_moment_muB": 2.85}, "change_in_work_of_separation_eV_per_guest": {"r²SCAN+rVV10": 2.7, "rev-vdW-DF2": 2.88, "RPBE+D4": 3.0}, "at_this_coverage": {"r²SCAN+rVV10": {"J_m2": 0.66, "percent_of_the_clean_work": 134.0}}, "agreement": "The methods agree on the sign. In r²SCAN+rVV10, rev-vdW-DF2 and RPBE+D4 it raises the work of this parting, which isn't the easiest. They span 0.30 eV, or 10% of the largest."}}, "structure": {"about": "The lowest form at the interface, relaxed in r²SCAN+rVV10, in Å, from the guest outwards. The interface is normal to z.", "cell": [[7.552, 4.36, 0.0], [-7.552, 4.36, 0.0], [0.0, 0.0, 22.1]], "atoms": "Bi 0.00 0.00 0.00; Cu 1.30 2.25 -0.54; Cu 2.60 -0.01 -0.55; Cu -2.60 0.00 -0.55; Cu -1.30 -2.26 -0.54; Cu -1.30 2.26 -0.55; Cu 1.30 -2.26 -0.55; Cu 1.25 0.72 -2.57; Cu -0.01 -1.45 -2.57; Cu -1.26 0.72 -2.57; C 0.69 -0.23 2.99; C -0.28 0.77 2.99; C 0.30 -1.58 2.95; C -1.64 0.44 2.95; C 2.05 0.10 2.92; C 0.11 2.12 2.92; C -1.06 -1.91 2.91; C -2.02 -0.90 2.91; Cu 0.00 2.90 -2.58; Cu 2.51 -1.46 -2.58; Cu -2.52 -1.46 -2.58; C 2.43 1.44 2.87; C 1.46 2.45 2.87; C 1.27 -2.58 2.87; C -2.60 1.44 2.88; C 3.01 -0.90 2.86; C -0.86 3.12 2.86; Cu 3.78 2.18 -0.54; Cu 0.00 4.36 -0.54; Cu -3.78 2.18 -0.55; C 2.62 -2.25 2.85; C -1.44 -3.25 2.84; C -2.22 2.78 2.85; C -3.38 -1.24 2.85; Cu 2.52 2.90 -2.58; Cu 3.77 0.73 -2.58; Cu -3.79 0.73 -2.58; Cu -0.01 1.45 -4.62; Cu 1.25 -0.73 -4.62; Cu -1.27 -0.73 -4.62; C -3.96 1.11 2.84; C 3.79 1.78 2.83; Cu 5.03 0.00 -0.54; Cu -5.03 -0.01 -0.54; C -4.35 -0.23 2.83; C 4.37 -0.57 2.83; Cu 2.50 1.44 -4.61; Cu -0.01 -2.91 -4.61; Cu -2.52 1.44 -4.61; C 4.75 0.77 2.83; Cu 5.02 -1.46 -2.58; Cu 1.25 3.63 -4.61; Cu 3.77 -0.73 -4.61; Cu -1.27 3.62 -4.61; Cu 2.51 -2.91 -4.61; Cu -3.79 -0.73 -4.61; C -0.60 -0.57 6.08; C -0.21 0.77 6.08; C 0.37 -1.58 6.07; C 1.15 1.11 6.09; C -5.70 -0.57 2.82; C 1.73 -1.24 6.08; C 2.11 0.10 6.08; C -1.95 -0.91 6.08; C -1.18 1.78 6.09; Cu -0.01 -0.01 -6.66; C 1.53 2.45 6.08; C -0.02 -2.92 6.07; C -2.53 1.44 6.09; C -2.92 0.10 6.09; Cu 6.29 0.72 -2.58; Cu -6.30 0.72 -2.58; C -0.79 3.12 6.08; C -2.34 -2.25 6.08; Cu 5.03 1.44 -4.61; C 0.56 3.45 6.08; C 3.47 0.44 6.09; C 2.70 -2.25 6.08; C -1.37 -3.25 6.07; Cu 1.25 2.17 -6.66; Cu 2.51 0.00 -6.66; Cu -1.27 2.17 -6.66; Cu 1.25 -2.19 -6.66; Cu -1.27 -2.19 -6.66; Cu -2.52 -0.01 -6.66; C -6.67 0.44 2.84; C 3.86 1.78 6.08; C -4.28 -0.24 6.08; C 4.44 -0.57 6.08; C 4.05 -1.91 6.09; C 7.08 0.10 2.83; C -4.66 -1.58 6.09; Cu 3.77 2.17 -6.65; Cu -0.01 4.36 -6.65; Cu -3.78 2.17 -6.65; C -5.24 0.77 6.08; Cu 5.03 0.00 -6.66; Cu -5.04 -0.01 -6.66; C 5.79 -0.23 6.08; Cu 1.25 0.72 -8.70; Cu -0.01 -1.46 -8.70; Cu -1.27 0.72 -8.70; C -6.60 0.44 6.07; Cu -0.01 2.90 -8.70; Cu 2.51 -1.46 -8.70; Cu -2.53 -1.46 -8.70; Cu -0.02 -0.01 9.35; Cu 2.51 2.90 -8.70; Cu 3.77 0.72 -8.70; Cu -2.53 2.90 -8.70; Cu -3.79 0.72 -8.70; Cu 2.50 -0.01 9.34; Cu 1.24 2.17 9.34; Cu -1.27 2.17 9.34; Cu -2.53 -0.01 9.34; Cu 1.24 -2.19 9.35; Cu -1.28 -2.19 9.35; Cu 3.76 2.17 9.34; Cu -0.01 4.35 9.35; Cu -3.79 2.17 9.34; Cu 5.02 -0.01 9.35; Cu -5.05 -0.01 9.35; Cu 6.29 0.72 -8.70; Cu -6.30 0.72 -8.70; Cu 1.24 -0.74 -10.73; Cu -0.01 1.44 -10.73; Cu -1.27 -0.74 -10.73; Cu 2.51 1.44 -10.73; Cu -0.02 -2.92 -10.73; Cu -2.53 1.44 -10.74; Cu 1.25 3.62 -10.73; Cu 3.76 -0.74 -10.74; Cu -1.28 3.62 -10.73; Cu -3.79 -0.74 -10.74; Cu 5.02 1.44 -10.73; Cu -5.05 1.44 -10.73"}, "run_times": ["r²SCAN+rVV10 stresses of the perfect crystal, for its lattice, in the DFT code (1 atoms): 5 s on 16 vCPUs (AMD EPYC).", "relaxations with the learned potential PET-MAD, which propose the guest's sites, 3 runs (108 to 136 atoms): 129 to 196 s each on 16 vCPUs (AMD EPYC, Intel Xeon).", "r²SCAN+rVV10 relaxation, 16 runs (108 to 137 atoms): 90 to 1,350 s each on 8 vCPUs (AMD EPYC).", "r²SCAN+rVV10 single point, with a search for lower electronic states, in the DFT code, 8 runs (108 to 136 atoms): 354 to 854 s each on 16 vCPUs (AMD EPYC, Intel Xeon).", "rev-vdW-DF2 stresses of the perfect crystal, for its lattice, in the DFT code (1 atoms): 6 s on 16 vCPUs (AMD EPYC).", "rev-vdW-DF2 single point, with a search for lower electronic states, in the DFT code, 2 runs (108 atoms): 392 to 396 s each on 8 vCPUs (AMD EPYC).", "RPBE+D4 stresses of the perfect crystal, for its lattice, in the DFT code (1 atoms): 6 s on 16 vCPUs (AMD EPYC).", "RPBE+D4 single point, with a search for lower electronic states, in the DFT code, 2 runs (108 atoms): 425 to 452 s each on 8 vCPUs (AMD EPYC).", "rev-vdW-DF2 single point, with a search for lower electronic states, in the DFT code, 2 runs (136 atoms): 227 to 377 s each on 16 vCPUs (AMD EPYC).", "RPBE+D4 single point, with a search for lower electronic states, in the DFT code, 2 runs (136 atoms): 257 to 273 s each on 16 vCPUs (AMD EPYC).", "r²SCAN+rVV10 single point, with a search for lower electronic states, in the DFT code, 2 runs (136 to 137 atoms): 50 to 209 s each on one H200.", "r²SCAN+rVV10 relaxation (137 atoms): 46 s on one H200.", "r²SCAN+rVV10 single point, with a search for lower electronic states, in the DFT code (137 atoms): 53 s on one H100.", "rev-vdW-DF2 single point, with a search for lower electronic states, in the DFT code, 3 runs (136 to 137 atoms): 24 to 35 s each on one H200.", "RPBE+D4 single point, with a search for lower electronic states, in the DFT code, 2 runs (136 atoms): 25 to 29 s each on one H200.", "RPBE+D4 single point, with a search for lower electronic states, in the DFT code (137 atoms): 35 s on one H100."]}